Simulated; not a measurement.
{"property": "adsorption energy beyond DFT", "adsorbate": "WF6", "adsorbate_name": "tungsten hexafluoride", "adsorbate_formula": "F6W", "surface": "bare monoclinic ZrO₂(-111)", "series": ["Adsorption of compounds of W on bare monoclinic ZrO₂(-111), changing the ligands", "Adsorption of WF6 on bare oxides, changing the oxide", "Adsorption of WF6 on monoclinic ZrO₂(-111), changing how the surface is ended"], "definition": "The energy of the slab with one adsorbate, less those of the relaxed clean slab and the free adsorbate, so that a negative one means binding. It has no zero-point, thermal or spin–orbit term.", "slab": "The slab was cut from the bulk crystal, with 3 trilayers, of which the lowest is held. Its back is bare and relaxed. Its cell has 72 O and 36 Zr, and one adsorbate on one side, which is 0.75 per nm².", "structures": "A value beyond DFT is from single points on r²SCAN+rVV10's lattice and structures, and not at its own minimum. The structure with the adsorbate is the lowest found in which it stays whole, from poses that learned potentials proposed. Its W is bonded to 1 O of the surface; 3 of its F are each bonded to 1 Zr of the surface.", "methods": {"RPA": "Exact exchange and the RPA's correlation on PBEsol's orbitals, with PAW, cutoffs of 570 eV for the orbitals and 200 eV for the response, and the DFT code's own corrections for that cutoff and for the mesh. It takes the whole slab, without spin, in a cell 22 Å high, with the Γ point, and the free adsorbate in a box. rSE adds renormalised single excitations.", "the functionals": "Plane-wave PAW DFT, with a dipole correction and Gaussian smearing of 0.01 eV, extrapolated to none. r²SCAN+rVV10 relaxed the slabs at a cutoff of 570 eV with the Γ point. rev-vdW-DF2, RPBE-D3, HSE06-D3 and ωB97M-V are self-consistent single points on those structures, at 510 eV (570 for ωB97M-V). D3 is the dftd3 library's, with zero damping for RPBE and Becke–Johnson damping for HSE06. The free adsorbate is in a box, at Γ. The DFT code's cutoffs are the middle of a smooth edge, and its single points have its search for lower electronic states. The slab's runs have no spin, and that with the adsorbate was tested for a magnetic state."}, "known_errors": {"beyond DFT": "This sort of face and adsorbate is unchecked against measurements. Against 13 measured energies of small molecules on bare TiO₂, RPA+rSE erred by 0.23 eV (29%) on average, nearly all by binding too strongly, which missed our marks; RPA erred by 0.06 eV (8%) on average, which met our marks; r²SCAN+rVV10 erred by 0.14 eV (18%) in the same cases. rSE can overshoot in bonds to a metal with an empty d shell. In 76 adsorptions on covalent faces, mostly weak ones (with a median of 0.4 eV), correcting a cluster to CCSD(T) moved RPA+rSE by 0.03 eV (6%) on average, and the RPA alone lay 0.09 eV (17%) from the result. In tests of convergence alone, a finer mesh or a higher response cutoff moved the RPA by 0.01 eV (1%) on average.", "the functionals": "Against 25 measured energies of small molecules on bare MgO, TiO₂ and ZnO, r²SCAN+rVV10 passed our check. It missed them by 0.12 eV on average (20% of their mean), always binding too strongly, and changes between like cases by 0.08 eV (23%). The other methods' errors in the energies were 9% in rev-vdW-DF2, 17% in RPBE-D3, 24% in HSE06-D3 and 19% in ωB97M-V. None of those adsorbates had F or W, so this case counts as unchecked. In 76 adsorptions of molecules on silicon and, less often, its oxide and nitride, mostly weak ones, the mean differences from our values corrected to CCSD(T) were 8% (0.05 eV) for r²SCAN+rVV10, 10% for rev-vdW-DF2, 12% for ωB97M-V, 15% for RPBE-D3 and 17% for HSE06-D3. In 70 random cases, two searches that were at least as thorough as this one differed by over 0.05 eV in five (by up to 1.2 eV, or about 50%), and in a sixth only one of them found a minimum with the molecule whole. So a lower structure is missed in a few per cent or more. In 25 cases, 1.3 to 2 times the area moved the energy by 0.02 eV on average (1%), and 0.19 at most. In 27 cases on nine crystalline faces, a slab half as thick again moved it by 0.01 eV on average (1%) and 0.08 at most, but on rutile TiO₂(110) the thickness moved it by up to 0.3 eV (12%)."}, "notes": ["In r²SCAN+rVV10 the search also met a lower product of a reaction, so the whole adsorbate is at best metastable."], "adsorption_energy_eV": {"RPA+rSE": -2.25, "RPA": -2.42, "r²SCAN+rVV10": -2.63, "rev-vdW-DF2": -2.03, "RPBE-D3": -1.51, "HSE06-D3": -2.67, "ωB97M-V": -2.69}, "agreement": "All the methods agree on the sign.", "parts_of_RPA+rSE_eV": {"without_correlation": -1.74, "RPA_correlation": -0.68, "single_excitations": 0.17}, "structure": {"about": "In Å, from the slab's nearest atom, with z along the outward normal.", "cell_ang": [[11.97, 0.0, 0.0], [-4.981, 11.115, 0.0], [0.0, 0.0, 30.0]], "adsorbate": ["W -0.18 -0.02 1.86", "F 0.79 -1.71 1.47", "F 0.25 1.89 1.48", "F 1.36 0.11 2.82", "F -0.93 0.80 3.34", "F -1.96 0.77 1.12", "F -1.40 -1.33 2.23"], "nearest_atoms_of_the_slab": ["O 0.00 0.00 0.00", "Zr -2.09 0.58 -1.03", "Zr 1.19 2.21 -0.52", "Zr 0.56 -2.09 -0.79", "O -0.01 4.06 -0.17", "O 2.67 1.19 0.32", "O -4.00 0.03 -0.77", "O -0.71 -3.59 -0.14", "O 2.54 -1.38 -0.83", "O -3.20 2.39 -0.96", "O 1.77 -3.76 -0.64", "O -3.67 -2.49 0.31", "O -0.74 2.06 -1.69", "O -1.49 -1.41 -1.54", "O 2.43 3.79 -0.62"]}, "run_times": ["the RPA on PBEsol's orbitals, in the DFT code (115 atoms): 61 s on one H200.", "the RPA on PBEsol's orbitals, in the DFT code (108 atoms): 62 s on one H100.", "the RPA on PBEsol's orbitals, for the free adsorbate, in the DFT code (7 atoms): 30 s on one H200."]}